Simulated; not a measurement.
{"formula": "ZnIn2Se3S", "space_group": "P1", "property": "effective masses", "method": {"name": "r²SCAN+rVV10 without spin–orbit coupling or phonons, as the bare bands' conductivity masses, averaged over each edge's carriers at 300 K", "program": "The DFT code and BoltzTraP2 26.3.1", "known_error": "In our tests against HSE06 with spin–orbit coupling, r²SCAN's mean masses were 8% off for the electrons of 12 semiconductors and 13% off for the holes of nine, which were mostly too light."}, "notes": ["A carrier's mass is the harmonic mean over directions.", "The distance to the next band is the least at one k-point, among the states within 0.1 eV of the edge.", "Spin–orbit coupling on its heavy atoms can change the masses markedly.", "The remaining notes are on the crystal's structure and ground state.", "The gap in r²SCAN+rVV10 is typically 20 to 30% too narrow, by our tests."], "structure": {"cell": {"a": 5.64, "b": 5.649, "c": 6.952, "alpha": 66.15, "beta": 66.18, "gamma": 89.61}, "sites": [["Zn", "1a", 0, 0, 0], ["In", "1a", 0.5071, 0.4895, 0.0034], ["In", "1a", 0.756, 0.2444, 0.5091], ["Se", "1a", 0.1366, 0.0735, 0.2685], ["Se", "1a", 0.3513, 0.8616, 0.7384], ["Se", "1a", 0.6067, 0.6475, 0.2692], ["S", "1a", 0.9011, 0.3707, 0.7541]], "relaxed_in": "r²SCAN+rVV10", "starting_structure": "a calculated one from the Open Quantum Materials Database"}, "values": {"electron_mass_mₑ": 0.17, "electron_masses_by_direction_mₑ": {"at 4° from [1−10]": 0.15, "at 2° from [111]": 0.16, "at 10° from [11−1]": 0.2}, "electron_density_of_states_mass_mₑ": 0.16, "effective_density_of_conduction_states_at_300_K_per_cm3": 1.7e+18, "conduction_bottom_at": "Γ", "distance_to_the_next_conduction_band_eV": 1.41, "hole_mass_mₑ": 0.71, "hole_masses_by_direction_mₑ": {"at 19° from [1−10]": 0.45, "at 19° from c": 0.7, "at 21° from [11−1]": 1.9}, "hole_density_of_states_mass_mₑ": 1.4, "effective_density_of_valence_states_at_300_K_per_cm3": 4.4e+19, "valence_top_at": "Γ", "distance_to_the_next_valence_band_eV": 0.01}, "ground_state": {"method": "r²SCAN+rVV10", "program": "dft", "energy_above_hull_meV_per_atom": 10, "magnetic_order": "none"}, "run_times": {"this_property": ["r²SCAN+rVV10 single point with band energies, 5 runs (7 atoms, 4×4×4 k-mesh): from 12 s (bands at 170 k-points) to 15 s (bands at 286 k-points) on 16 vCPUs (AMD EPYC), summing to 67 s.", "BoltzTraP2, band interpolation and Boltzmann transport (7 atoms, 4 bands, 706 irreducible k-points): 13 s on 4 vCPUs (Intel Xeon).", "Together these used 19 vCPU-minutes."]}}